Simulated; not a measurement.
{"formula": "AgCuIn2S4", "space_group": "I-4", "property": "elastic stiffness", "method": {"name": "r²SCAN, from the stresses under strains of about 1% with the atoms relaxed, at 0 K", "program": "dft", "known_error": "In our tests of r²SCAN on semiconductors and insulators without moments, the bulk modulus was typically 6% from the measured one (167 crystals), and the shear modulus 4%, mostly too high (57)."}, "notes": ["The constants are the independent ones, in Voigt's notation, with x along a and y in the plane of a and b.", "The first three moduli are a polycrystal's, as Hill's means of Reuss's and Voigt's bounds, and they give the sound speeds and the Debye temperature. The hydrostatic bulk modulus is a single crystal's, in the limit of zero pressure. The minimum conductivity is Cahill's estimate of what vibrations alone would carry in the same solid fully disordered, at high temperature, and isn't the crystal's.", "An elastically stable crystal can still have unstable vibrations.", "The remaining notes are on the crystal's structure and ground state.", "r²SCAN puts Cu's and Ag's filled d levels too high, so such a compound's gap is typically 0.6 to 1.1 eV too narrow, and can close."], "values": {"bulk_modulus_GPa": 66.4, "shear_modulus_GPa": 20.3, "young_modulus_GPa": 55.2, "poisson_ratio": 0.36, "elastically_stable": true, "elastic_constants_GPa": {"C11": 80.9, "C12": 57.7, "C13": 59.0, "C33": 85.0, "C44": 28.5, "C66": 30.1, "C16": 0.7}, "density_g_per_cm3": 4.81, "hydrostatic_bulk_modulus_GPa": 66.4, "bulk_modulus_bounds_GPa": [66.4, 66.4], "shear_modulus_bounds_GPa": [18.4, 22.2], "universal_anisotropy_index": 1.0, "bulk_over_shear_modulus": 3.28, "young_moduli_along_x_y_z_GPa": [32.9, 32.9, 34.8], "linear_compressibilities_along_x_y_z_per_TPa": [5.4, 5.4, 4.27], "longitudinal_sound_speed_km_per_s": 4.41, "transverse_sound_speed_km_per_s": 2.05, "mean_sound_speed_km_per_s": 2.31, "debye_temperature_K": 243, "minimum_lattice_thermal_conductivity_W_per_m_K": 0.59}, "structure": {"cell": {"a": 5.67, "c": 11.361}, "sites": [["Ag", "2a", 0, 0, 0], ["Cu", "2c", 0, 0.5, 0.25], ["In", "2b", 0, 0, 0.5], ["In", "2d", 0, 0.5, 0.75], ["S", "8g", 0.2318, 0.2588, 0.3668]], "relaxed_in": "r²SCAN", "starting_structure": "a calculated one from the Materials Project"}, "ground_state": {"method": "r²SCAN", "program": "dft", "energy_above_hull_meV_per_atom": 6, "magnetic_order": "none"}, "run_times": {"this_property": ["r²SCAN relaxation in a fixed cell for the elastic constants, 5 runs (8 atoms, 12×12×12 k-mesh): from 54 s (2 steps) to 8.5 min (6 steps) on 16 vCPUs, summing to 21 min.", "r²SCAN single point for the elastic constants (8 atoms, 12×12×12 k-mesh): 36 s on 16 vCPUs (AMD EPYC).", "Together these used 5.8 vCPU-hours."]}}